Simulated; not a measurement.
{"material": "amorphous SiO₂/largely crystalline HfO₂ with an oxide layer of Ga, at 10.9×10¹⁴ cations/cm²", "family": "thinner and thicker dipole layers between amorphous silica and largely crystalline hafnia", "design": {"dopant": "Ga", "codopant": null, "share": 50, "cations": 12}, "added_cations_1e14_per_cm2": {"Ga": 10.88}, "method": "Learned potentials made this structure. NEP89 quenched the two films, and PET-MAD relaxed them, and then, with every mass set to 25 u, melted the middle of the stack at 5000 K, held it at 3200 K for 4.5 ps, cooled it to 1400 K in 9 ps and then to 100 K, and relaxed it. r²SCAN at 500 eV (PAW, Γ point, dipole correction) then relaxed it for up to 12 steps, towards 0.12 eV/Å. Atoms tagged 0 stayed where the potentials put them, and those tagged 2 moved as one body. The undoped stacks' and crystalline oxides' values were calculated beforehand in the DFT code, with the same PAW files. A threshold shift is the vacuum step of a blank, which is the same stack with a layer of HfO₂, less this stack's. The blank's layer has as many cations as this one. What HSE06 adds to the blank is taken from a blank with eight. No cell was tested for whether bonds still join the silica to the hafnia.", "check_against_measurements": "At this dose the method failed its check. With La, Al and Y, mean shifts from the blank were 0.37 V off, where predicting no shift gives 0.29, though the three came out in the measured order. From the stack with no layer, which wasn't the check's zero, they were 0.20 V off. The measured values were interpolated or scaled from other doses, and the other elements and quantities are unchecked at this one. No measured shift was compared for Ga.", "limits": "There is no silicon channel, gate metal or fixed charge, and the layer was put at the interface by hand. The potentials have no explicit long-range electrostatics. PET-MAD's energies favour large dipoles more than r²SCAN's do, so it probably exaggerates differences between layers. The slab's free faces can set its gap. The melt's height is fixed by an assumed volume for each oxide, which the added thickness mostly repeats.", "note": "This is one small glass. Its step scatters from glass to glass by 0.6 to 1.2 V, depending on the layer, so only the mean of many is a prediction. A state's shares are as the DFT code divides it among the atoms, and another division would give other shares.", "zero_of_the_shifts": "The blank only adds HfO₂ to HfO₂, which should shift nothing, yet its vacuum step lies 0.41 ± 0.05 V from that of the stack with no layer, for an unknown cause. So the zero of these shifts is unsure by about that much, and those from the blank were mostly more negative than the measured ones.", "threshold_shift_of_all_cells_V": {"mean": 0.132, "standard_error": 0.076, "cells": 128, "mean_from_the_stack_with_no_layer": 0.542}, "r2SCAN": {"vacuum_step_hafnia_less_silica_eV": -0.685, "slab_gap_eV": 3.129, "highest_filled_state_shares": {"Si": 0.0, "O": 0.96, "Hf": 0.04, "Ga": 0.0}, "lowest_empty_state_shares": {"Si": 0.01, "O": 0.57, "Hf": 0.13, "Ga": 0.29}, "threshold_shift_V": -0.838, "largest_force_left_eV_per_angstrom": 0.106, "dopants": {"Ga": {"effective_coordination_number": 4.02, "oxygen_bond_angstrom": 1.866, "share_of_its_oxygens_on_Si": 0.25, "share_of_its_oxygens_on_Hf": 0.72}}, "Si_O_Si_bridges": 45, "oxygens_on_one_Si": 8, "O_O_bonds": 0}, "structure_from_the_learned_potentials": {"cell_angstrom": [10.5, 10.5, 29.0], "elements": "Si O O O O O O O O O Si Si O Si O O O O O Si O O Si Si Si O O Si O O O O O Si Si Si Si O O O Si O Si O O Si O Si O O O O O O O Si Si O O Si O Si Si O O Si O O O O O Si Hf Hf O Hf Hf O O O Hf O Hf O O O O O O O O O O O Hf Hf O O O O O O O O O O O Hf O O O Hf O Hf Hf O Hf O O Hf O Hf Hf O O Hf O O Hf O O Hf Hf O Hf O O O Hf O Hf O O Hf O Ga O O O Ga O Ga Ga O Ga Ga Ga O O Ga O O O O Ga O Ga O O O Ga Ga O O", "tags": "010010000000111110100001100110100011110101010110101010110010011000011110111212122212222222211122112221121221121212111212122211122111212111121221111111111111111111111111111111", "positions_angstrom": [[1.001, 0.464, 6.017], [0.851, 9.193, 9.801], [0.733, 9.462, 5.39], [10.414, 1.648, 5.676], [2.58, 9.377, 11.898], [9.079, 9.995, 8.354], [3.467, 5.588, 7.229], [7.79, 6.24, 5.029], [2.524, 7.428, 5.404], [0.857, 7.606, 7.342], [3.625, 1.691, 6.481], [9.263, 5.832, 5.612], [9.599, 2.297, 12.203], [4.001, 9.516, 12.67], [6.152, 7.684, 18.53], [7.902, 3.946, 12.038], [5.568, 4.836, 10.861], [1.061, 4.887, 7.579], [10.471, 10.118, 12.109], [0.24, 6.236, 7.972], [2.949, 3.075, 6.968], [9.174, 3.035, 7.709], [0.988, 7.881, 5.74], [7.176, 5.037, 11.011], [2.503, 3.636, 10.864], [4.939, 6.402, 5.081], [7.831, 2.153, 5.651], [0.4, 1.476, 11.59], [0.439, 6.277, 9.578], [4.55, 7.909, 7.161], [4.682, 1.463, 10.104], [6.599, 3.22, 7.709], [0.977, 0.293, 7.623], [2.572, 4.368, 7.842], [7.832, 2.147, 11.641], [0.075, 10.371, 8.929], [0.766, 6.1, 11.142], [7.587, 9.147, 10.212], [10.41, 6.859, 5.019], [9.358, 0.51, 17.654], [3.802, 6.824, 6.196], [7.892, 2.314, 9.972], [9.294, 2.764, 6.085], [7.84, 4.811, 9.511], [5.089, 1.95, 5.813], [4.502, 8.183, 10.186], [2.96, 4.07, 9.385], [7.906, 3.385, 8.686], [1.211, 2.789, 10.902], [3.947, 0.714, 7.714], [4.353, 0.593, 12.64], [9.305, 6.053, 7.236], [10.482, 1.019, 10.046], [6.349, 5.993, 7.191], [2.253, 5.158, 11.591], [4.778, 1.841, 11.672], [7.565, 9.588, 8.685], [6.233, 4.165, 5.254], [0.773, 7.538, 11.856], [6.339, 5.727, 5.584], [6.504, 0.295, 8.459], [4.938, 0.414, 8.911], [1.043, 9.072, 11.418], [2.498, 0.951, 5.569], [7.126, 8.416, 7.666], [6.422, 2.822, 6.122], [9.533, 4.225, 5.36], [10.233, 5.164, 11.832], [5.675, 7.296, 9.494], [3.662, 3.071, 11.863], [4.264, 9.525, 9.415], [5.906, 7.376, 7.896], [2.474, 6.351, 17.559], [2.042, 1.912, 14.649], [6.199, 6.75, 15.295], [8.679, 7.105, 23.552], [5.006, 4.52, 19.221], [1.676, 8.359, 21.968], [3.422, 4.16, 20.358], [1.679, 0.385, 22.162], [3.428, 9.772, 22.451], [5.178, 8.36, 21.97], [8.258, 1.982, 16.214], [10.431, 5.955, 23.975], [3.428, 3.148, 23.923], [8.678, 5.633, 22.166], [10.428, 8.395, 23.924], [5.177, 3.109, 21.966], [6.924, 3.147, 23.922], [6.928, 8.398, 23.927], [3.43, 0.708, 23.976], [1.254, 9.811, 17.271], [3.304, 9.339, 20.233], [3.352, 0.784, 15.961], [3.428, 4.52, 22.451], [10.428, 9.77, 22.454], [1.729, 4.607, 18.017], [6.796, 4.43, 20.142], [10.429, 3.147, 23.92], [6.927, 0.708, 23.981], [1.679, 3.11, 21.966], [3.681, 5.512, 15.889], [10.376, 4.294, 20.261], [3.429, 5.958, 23.978], [6.233, 2.013, 16.317], [8.677, 8.36, 21.97], [5.18, 0.384, 22.162], [9.724, 9.289, 16.451], [9.155, 8.609, 18.395], [5.177, 5.634, 22.163], [8.516, 3.161, 14.737], [6.928, 9.77, 22.456], [0.444, 7.109, 16.729], [1.68, 7.105, 23.55], [5.212, 8.986, 19.612], [8.797, 3.224, 17.639], [8.792, 10.314, 19.615], [8.677, 0.383, 22.167], [8.736, 0.173, 15.202], [5.179, 1.855, 23.55], [4.599, 10.195, 18.013], [8.678, 1.856, 23.551], [5.178, 7.105, 23.552], [6.927, 5.959, 23.976], [1.471, 1.309, 12.889], [7.146, 6.585, 17.324], [6.884, 9.826, 20.231], [10.429, 0.708, 23.977], [1.679, 1.857, 23.549], [1.754, 6.485, 14.36], [1.1, 3.727, 14.019], [1.643, 3.548, 19.7], [6.927, 4.521, 22.451], [8.664, 5.824, 18.428], [10.429, 4.521, 22.45], [4.016, 6.183, 18.772], [8.405, 1.7, 19.751], [0.104, 9.814, 20.322], [8.588, 3.642, 19.537], [1.681, 5.635, 22.16], [9.592, 4.087, 13.379], [3.424, 8.399, 23.921], [8.677, 3.109, 21.968], [2.768, 4.916, 14.05], [7.886, 0.617, 12.266], [4.427, 7.235, 14.954], [7.418, 6.464, 11.74], [8.292, 7.827, 16.129], [1.261, 7.212, 19.153], [7.779, 7.2, 14.421], [3.364, 7.124, 10.504], [4.786, 3.941, 16.283], [0.696, 1.091, 17.601], [4.335, 3.002, 17.912], [3.053, 9.668, 16.789], [0.15, 7.03, 14.857], [10.055, 6.982, 18.41], [3.456, 7.944, 16.496], [7.793, 8.618, 13.271], [4.248, 5.846, 11.489], [1.468, 1.753, 19.032], [6.205, 2.343, 12.042], [9.195, 5.977, 14.314], [6.047, 4.869, 17.326], [8.964, 10.127, 13.397], [4.152, 8.863, 14.104], [1.585, 8.718, 20.123], [4.294, 6.04, 13.304], [3.666, 3.214, 14.913], [5.136, 8.645, 11.684], [4.774, 1.317, 17.142], [7.129, 8.24, 11.622], [10.322, 8.802, 14.568], [0.602, 1.784, 15.933]]}, "structure_after_r2SCAN": {"cell_angstrom": [10.5, 10.5, 29.0], "elements": "Si O O O O O O O O O Si Si O Si O O O O O Si O O Si Si Si O O Si O O O O O Si Si Si Si O O O Si O Si O O Si O Si O O O O O O O Si Si O O Si O Si Si O O Si O O O O O Si Hf Hf O Hf Hf O O O Hf O Hf O O O O O O O O O O O Hf Hf O O O O O O O O O O O Hf O O O Hf O Hf Hf O Hf O O Hf O Hf Hf O O Hf O O Hf O O Hf Hf O Hf O O O Hf O Hf O O Hf O Ga O O O Ga O Ga Ga O Ga Ga Ga O O Ga O O O O Ga O Ga O O O Ga Ga O O", "tags": "010010000000111110100001100110100011110101010110101010110010011000011110111212122212222222211122112221121221121212111212122211122111212111121221111111111111111111111111111111", "positions_angstrom": [[1.001, 0.464, 6.017], [0.805, 9.202, 9.771], [0.733, 9.462, 5.39], [10.414, 1.648, 5.676], [2.464, 9.386, 11.853], [9.079, 9.995, 8.354], [3.467, 5.588, 7.229], [7.79, 6.24, 5.029], [2.524, 7.428, 5.404], [0.857, 7.606, 7.342], [3.625, 1.691, 6.481], [9.263, 5.832, 5.612], [9.431, 2.307, 12.197], [3.88, 9.542, 12.616], [5.706, 7.854, 18.274], [7.753, 3.965, 11.958], [5.424, 4.844, 10.782], [1.061, 4.887, 7.579], [10.341, 10.165, 12.042], [0.24, 6.236, 7.972], [2.949, 3.075, 6.968], [9.174, 3.035, 7.709], [0.988, 7.881, 5.74], [7.029, 5.048, 10.944], [2.342, 3.652, 10.854], [4.939, 6.402, 5.081], [7.831, 2.153, 5.651], [0.244, 1.497, 11.569], [0.349, 6.29, 9.571], [4.55, 7.909, 7.161], [4.675, 1.494, 10.065], [6.599, 3.22, 7.709], [0.977, 0.293, 7.623], [2.572, 4.368, 7.842], [7.712, 2.161, 11.61], [0.058, 10.386, 8.912], [0.612, 6.132, 11.141], [7.613, 9.106, 10.193], [10.41, 6.859, 5.019], [8.862, 0.619, 17.523], [3.802, 6.824, 6.196], [7.831, 2.318, 9.948], [9.294, 2.764, 6.085], [7.767, 4.827, 9.48], [5.089, 1.95, 5.813], [4.391, 8.17, 10.127], [2.874, 4.068, 9.395], [7.906, 3.385, 8.686], [1.012, 2.874, 10.92], [3.947, 0.714, 7.714], [4.256, 0.602, 12.552], [9.305, 6.053, 7.236], [10.445, 1.055, 9.998], [6.349, 5.993, 7.191], [2.07, 5.181, 11.568], [4.677, 1.876, 11.632], [7.565, 9.588, 8.685], [6.233, 4.165, 5.254], [0.634, 7.582, 11.83], [6.339, 5.727, 5.584], [6.504, 0.295, 8.459], [4.936, 0.42, 8.906], [0.923, 9.111, 11.392], [2.498, 0.951, 5.569], [7.126, 8.416, 7.666], [6.422, 2.822, 6.122], [9.533, 4.225, 5.36], [10.026, 5.255, 11.823], [5.629, 7.318, 9.489], [3.528, 3.07, 11.798], [4.231, 9.542, 9.395], [5.906, 7.376, 7.896], [1.981, 6.583, 17.439], [1.695, 2.021, 14.619], [5.847, 6.738, 15.155], [8.039, 7.333, 23.272], [4.443, 4.791, 19.095], [1.036, 8.588, 21.688], [2.789, 4.426, 20.111], [1.039, 0.613, 21.883], [2.788, 10.0, 22.172], [4.538, 8.588, 21.69], [7.793, 2.081, 16.077], [9.791, 6.184, 23.696], [2.788, 3.377, 23.643], [8.039, 5.861, 21.886], [9.788, 8.623, 23.645], [4.537, 3.337, 21.687], [6.284, 3.376, 23.642], [6.288, 8.626, 23.648], [2.79, 0.936, 23.696], [0.82, 9.902, 17.294], [2.691, 9.538, 19.959], [2.935, 0.917, 15.913], [2.789, 4.748, 22.172], [9.788, 9.998, 22.174], [1.284, 4.8, 17.762], [6.231, 4.663, 19.953], [9.789, 3.375, 23.641], [6.287, 0.936, 23.701], [1.039, 3.338, 21.687], [3.327, 5.654, 15.826], [9.767, 4.452, 19.996], [2.789, 6.186, 23.699], [5.74, 2.259, 16.233], [8.038, 8.588, 21.69], [4.54, 0.612, 21.882], [9.272, 9.392, 16.354], [8.591, 8.703, 18.244], [4.537, 5.862, 21.883], [8.139, 3.227, 14.598], [6.288, 9.998, 22.176], [-0.019, 7.311, 16.612], [1.04, 7.333, 23.27], [4.591, 8.941, 19.454], [8.413, 3.329, 17.449], [8.114, 10.455, 19.421], [8.037, 0.612, 21.887], [8.29, 0.257, 15.1], [4.539, 2.083, 23.27], [4.153, 10.312, 17.9], [8.038, 2.084, 23.272], [4.538, 7.333, 23.272], [6.287, 6.187, 23.696], [1.339, 1.353, 12.84], [6.717, 6.726, 17.157], [6.221, 9.918, 20.0], [9.789, 0.936, 23.697], [1.04, 2.085, 23.27], [1.398, 6.592, 14.327], [0.796, 3.811, 13.988], [1.054, 3.753, 19.453], [6.287, 4.749, 22.172], [8.18, 5.91, 18.271], [9.789, 4.749, 22.171], [3.497, 6.578, 18.756], [7.6, 1.833, 19.442], [-0.525, 10.066, 20.064], [7.98, 3.772, 19.323], [1.041, 5.863, 21.88], [9.34, 4.163, 13.345], [2.784, 8.627, 23.642], [8.038, 3.337, 21.688], [2.444, 5.04, 14.011], [7.736, 0.601, 12.142], [4.076, 7.308, 14.928], [7.219, 6.46, 11.722], [7.894, 7.929, 15.949], [0.716, 7.352, 19.03], [7.414, 7.202, 14.281], [3.26, 7.093, 10.383], [4.454, 4.005, 16.194], [0.191, 1.187, 17.497], [3.857, 3.172, 17.846], [2.624, 9.82, 16.773], [-0.219, 7.174, 14.734], [9.541, 7.088, 18.28], [2.991, 8.104, 16.363], [7.515, 8.651, 13.193], [4.102, 5.838, 11.444], [0.962, 1.937, 18.874], [6.093, 2.374, 12.061], [8.883, 6.04, 14.233], [5.562, 5.046, 17.278], [8.725, 10.128, 13.343], [4.007, 8.927, 14.062], [0.963, 8.986, 19.822], [3.989, 6.097, 13.231], [3.316, 3.33, 14.84], [4.984, 8.625, 11.641], [4.316, 1.483, 17.131], [6.951, 8.235, 11.535], [9.972, 8.96, 14.462], [0.165, 1.782, 15.79]]}, "run_times": ["melt and quench of 2 cells with the learned potential PET-MAD, 64 runs (174 atoms): 2,351 to 6,699 s each on 4 vCPUs (AMD EPYC, Intel Xeon).", "r²SCAN relaxation, 128 runs (174 atoms): 99 to 1,350 s each on 16 vCPUs (AMD EPYC, Intel Xeon).", "HSE06 single point, 4 runs (174 atoms): 418 to 975 s each on 16 vCPUs (AMD EPYC, Intel Xeon)."]}